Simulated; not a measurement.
{"material": "amorphous La₄₄Ta₂₅Si₂₁Hf₁₀ oxide", "family": "amorphous high-κ oxides", "design": {"base": "La", "second": "Si", "second_percent": 21, "third": "Ta", "third_percent": 25, "fourth": "Hf", "fourth_percent": 10, "nitrogen": 0}, "nominal_atomic_percent": {"Hf": 3.44, "La": 15.15, "O": 65.58, "Si": 7.23, "Ta": 8.61}, "method": "One cell of this glass, which learned potentials quenched from the melt and DFT then relaxed. One cell's values scatter about the glass's. Springs kept the hot anions from pairing. So fast a quench leaves more disorder than a real glass has, and the composition may really crystallise or unmix. VASP then calculated the cells in r²SCAN+rVV10 at one k-point, without spin. A cell counts as relaxed if no force is over 0.15 eV/Å. A learned potential proposes how the ions follow a strain or a field, and directions in which it slides are pinned. That can leave one cell's modulus a fifth too high. The moduli are Voigt's averages, an upper bound. Neighbours are counted within 1.32 times the cation's usual distance to its three nearest anions, and their means are over the cations. The mean bond length averages each kind of bond's median. The formation energy is from the elements' crystals and molecules, whose runs had their own cutoff and k-meshes, with no correction. The electrons' responses are plain r²SCAN's. The spectrum is of independent electrons on a finer mesh, with the empty bands raised by HSE06's shift. Tauc's line is fitted where α is 30,000 to 200,000 per cm, and no gap is given where it ends well below the cells' lowest transitions. The index is at 633 nm, from ε∞ in a finite field, with that spectrum's dispersion.", "check_against_measurements": {"summary": "Against measurements on dense films and bulk glasses of oxides and oxynitrides, this method's mean error, and its root-mean-square error in a change, were: density 1% low and 5% (45 cases); Young's modulus 18% low and 21% (29 cases); index 1% high and 3% (34 cases); dielectric constant κ 3% low and 37% (76 cases); Tauc gap 13% low and 23% (31 cases, and 1 with no value). Over amorphous materials of all sorts, they were 1% high and 2% for 50 bond lengths, and 1% high and 13% for 53 coordination numbers. No formation energy or thermal conductivity was compared.", "properties": {"density": {"bar": "met", "least_change_taken_as_resolved": "12%"}, "Young's modulus": {"bar": "missed, with an error in a change of 21% (23% among films), against a bar of 11% and 64% for predicting no change", "least_change_taken_as_resolved": "26%"}, "refractive index": {"bar": "missed, with an error in a change of 4.1% among films, against a bar of 3.5% and 19% for predicting no change", "least_change_taken_as_resolved": "7%"}, "dielectric constant κ": {"bar": "missed, with an error in a change of 37% (45% among films), against a bar of 15% and 90% for predicting no change", "least_change_taken_as_resolved": "57%"}, "Tauc gap": {"bar": "missed, with an error in a change of 23%, against a bar of 9% and 39% for predicting no change", "least_change_taken_as_resolved": "26%"}, "mean bond length": {"bar": "missed, with an error in a change of 2.7% among films, against a bar of 2% and 22% for predicting no change", "least_change_taken_as_resolved": "4%"}, "mean coordination number": {"bar": "missed, with an error in a change of 13% (15% among films), against a bar of 10% and 69% for predicting no change", "least_change_taken_as_resolved": "17%"}}}, "known_limit": "In the comparison with measurements, five of nine films with much La or Zr had a calculated κ of 1.6 to 1.8 times the measured one, though two of LaLuO₃ had a third too little. So a rise in κ that comes from adding either may not be real.", "atoms_in_the_cell": {"Hf": 4, "La": 15, "O": 67, "Si": 7, "Ta": 9}, "density_g_per_cm3": 6.469, "youngs_modulus_gpa": 86.806, "mean_coordination": 6.029, "mean_bond_length_angstrom": 2.223, "formation_energy_ev_per_atom": -3.446, "static_dielectric_constant": 17.117, "refractive_index": 1.965, "tauc_gap_ev": 5.407, "bulk_modulus_gpa": 61.842, "shear_modulus_gpa": 34.282, "electronic_dielectric_constant": 3.75, "hse06_gap_between_levels_at_gamma_ev": 4.856, "failures": [], "structure_from_the_learned_potential": {"cubic_cell_side_angstrom": 11.374, "positions_angstrom": {"Hf": [[5.376, 5.71, 1.684], [1.027, 10.275, 4.174], [2.101, 10.879, 0.574], [2.171, 7.69, 1.583]], "La": [[5.672, 1.166, 10.592], [4.752, 2.718, 7.348], [5.013, 8.299, 10.7], [7.78, 9.397, 8.127], [7.741, 4.628, 5.976], [4.261, 10.006, 6.482], [7.018, 8.339, 4.451], [0.619, 2.258, 10.205], [2.279, 3.472, 1.957], [10.906, 5.434, 8.034], [7.398, 5.18, 10.042], [0.958, 8.771, 9.153], [8.979, 2.691, 1.886], [7.73, 0.616, 4.999], [9.668, 11.123, 10.703]], "O": [[6.771, 7.18, 8.91], [4.701, 8.371, 8.14], [8.695, 7.787, 2.678], [6.744, 6.154, 3.161], [2.904, 2.515, 5.917], [9.628, 1.703, 3.987], [7.11, 3.083, 3.711], [0.3, 2.946, 2.898], [5.367, 4.053, 5.533], [10.198, 1.717, 0.355], [0.965, 3.595, 7.952], [3.13, 10.876, 4.35], [6.186, 10.633, 2.986], [1.927, 1.525, 0.782], [7.338, 4.536, 1.113], [10.379, 8.757, 0.675], [2.406, 1.572, 8.467], [7.239, 2.29, 6.78], [3.992, 2.014, 2.813], [1.433, 6.435, 9.416], [4.39, 5.846, 9.618], [2.505, 10.285, 8.084], [4.576, 4.328, 0.454], [9.998, 1.698, 9.083], [11.091, 10.793, 2.665], [6.514, 10.069, 6.081], [11.185, 4.571, 10.384], [4.607, 8.234, 4.49], [6.132, 10.272, 0.229], [4.682, 0.381, 8.194], [8.819, 8.483, 6.273], [9.839, 6.099, 5.713], [11.3, 3.041, 5.561], [0.838, 0.905, 4.61], [1.844, 9.528, 2.344], [10.281, 10.054, 8.398], [2.278, 6.596, 3.43], [0.345, 0.677, 7.301], [6.092, 4.781, 7.918], [1.189, 6.132, 0.769], [11.048, 10.042, 5.839], [0.652, 10.922, 10.569], [9.478, 4.908, 2.781], [0.238, 7.56, 7.074], [5.34, 1.253, 4.779], [8.853, 4.081, 8.028], [8.466, 10.516, 1.481], [11.061, 8.448, 3.872], [6.389, 6.797, 0.331], [7.261, 2.795, 9.79], [9.1, 0.363, 6.864], [9.041, 6.483, 0.207], [4.361, 4.516, 3.057], [8.396, 8.946, 10.397], [6.863, 1.167, 1.3], [4.066, 7.211, 1.412], [3.454, 11.31, 10.389], [10.332, 7.414, 9.599], [4.411, 3.104, 9.617], [2.083, 8.736, 5.397], [3.679, 6.318, 6.471], [2.473, 8.799, 11.248], [3.934, 11.037, 1.571], [7.597, 0.34, 9.186], [2.327, 4.308, 10.71], [6.495, 6.767, 6.204], [8.712, 10.021, 4.009]], "Si": [[1.112, 5.485, 10.656], [3.153, 0.187, 8.817], [11.18, 2.122, 4.188], [10.533, 10.985, 7.088], [3.951, 4.459, 10.337], [6.896, 10.922, 1.49], [9.522, 7.901, 10.904]], "Ta": [[1.261, 2.25, 6.719], [5.302, 3.116, 3.978], [4.413, 0.207, 3.237], [5.362, 6.551, 7.684], [8.326, 6.009, 1.969], [9.773, 9.466, 2.573], [8.314, 2.028, 8.403], [10.455, 7.874, 5.676], [3.115, 7.28, 4.943]]}}, "structure_relaxed_by_dft": {"cubic_cell_side_angstrom": 11.349, "positions_angstrom": {"Hf": [[5.368, 5.692, 1.697], [1.031, 10.27, 4.174], [2.079, 10.859, 0.585], [2.142, 7.674, 1.585]], "La": [[5.66, 1.164, 10.567], [4.755, 2.695, 7.332], [5.009, 8.281, 10.709], [7.712, 9.31, 8.126], [7.713, 4.61, 5.935], [4.271, 9.967, 6.462], [7.012, 8.324, 4.441], [0.631, 2.23, 10.148], [2.264, 3.489, 1.949], [10.894, 5.404, 7.976], [7.426, 5.129, 10.029], [0.939, 8.746, 9.136], [8.964, 2.688, 1.88], [7.7, 0.604, 4.987], [9.62, 11.1, 10.655]], "O": [[6.834, 7.089, 8.91], [4.876, 8.422, 8.166], [8.712, 7.767, 2.692], [6.737, 6.141, 3.177], [2.927, 2.526, 5.852], [9.58, 1.727, 4.002], [7.065, 3.098, 3.709], [0.29, 2.934, 2.886], [5.323, 4.084, 5.536], [10.16, 1.711, 0.337], [1.0, 3.597, 7.912], [3.093, 10.869, 4.355], [6.178, 10.594, 2.984], [1.917, 1.532, 0.777], [7.346, 4.516, 1.114], [10.37, 8.747, 0.64], [2.43, 1.554, 8.403], [7.205, 2.281, 6.747], [3.972, 2.007, 2.802], [1.411, 6.424, 9.404], [4.364, 5.846, 9.588], [2.526, 10.22, 8.08], [4.589, 4.315, 0.449], [9.989, 1.67, 9.056], [11.082, 10.802, 2.655], [6.507, 10.052, 6.054], [11.139, 4.536, 10.35], [4.586, 8.224, 4.461], [6.102, 10.248, 0.233], [4.701, 0.36, 8.172], [8.803, 8.475, 6.26], [9.786, 6.094, 5.683], [11.274, 3.084, 5.557], [0.817, 0.932, 4.643], [1.84, 9.516, 2.344], [10.235, 10.036, 8.383], [2.247, 6.586, 3.42], [0.366, 0.672, 7.297], [6.088, 4.752, 7.907], [1.142, 6.123, 0.775], [11.022, 10.021, 5.831], [0.647, 10.91, 10.531], [9.469, 4.883, 2.808], [0.259, 7.526, 7.033], [5.313, 1.244, 4.785], [8.853, 4.035, 7.99], [8.447, 10.484, 1.471], [11.062, 8.448, 3.841], [6.395, 6.789, 0.371], [7.246, 2.767, 9.759], [9.099, 0.42, 6.842], [9.033, 6.468, 0.223], [4.317, 4.522, 3.062], [8.34, 8.925, 10.392], [6.854, 1.169, 1.302], [4.032, 7.162, 1.398], [3.441, 11.306, 10.373], [10.263, 7.381, 9.541], [4.377, 3.095, 9.587], [2.082, 8.733, 5.383], [3.682, 6.397, 6.534], [2.453, 8.785, 11.222], [3.911, 11.013, 1.569], [7.573, 0.316, 9.158], [2.314, 4.306, 10.713], [6.495, 6.759, 6.199], [8.714, 10.016, 3.995]], "Si": [[1.081, 5.466, 10.64], [3.167, 0.169, 8.792], [11.135, 2.146, 4.197], [10.509, 10.974, 7.079], [3.936, 4.452, 10.318], [6.878, 10.896, 1.492], [9.483, 7.878, 10.866]], "Ta": [[1.284, 2.238, 6.674], [5.252, 3.11, 3.992], [4.397, 0.2, 3.241], [5.37, 6.527, 7.696], [8.323, 5.991, 1.989], [9.773, 9.452, 2.552], [8.307, 2.006, 8.357], [10.438, 7.864, 5.641], [3.096, 7.261, 4.937]]}}, "run_times": ["melt and quench on the learned potential PET-MAD-S 1.6 (with VASP's single points, to correct its pressure), 6 runs (99 to 104 atoms): 5,934 to 18,921 s each on 4 vCPUs (AMD EPYC).", "r²SCAN+rVV10 relaxation in VASP, 6 runs (99 to 104 atoms): 708 to 1,918 s each on 16 vCPUs (AMD EPYC, Intel Xeon).", "r²SCAN response to a field in VASP, 4 runs (99 to 102 atoms): 2,099 to 3,926 s each on 16 vCPUs (AMD EPYC).", "r²SCAN+rVV10 force constants in VASP, 4 runs (99 to 102 atoms): 830 to 1,590 s each on 16 vCPUs (AMD EPYC, Intel Xeon).", "r²SCAN+rVV10 elastic constants in VASP, 6 runs (99 to 104 atoms): 1,556 to 3,344 s each on 16 vCPUs (AMD EPYC, Intel Xeon).", "HSE06 levels in VASP, 4 runs (99 to 102 atoms): 314 to 692 s each on 16 vCPUs (AMD EPYC, Intel Xeon).", "r²SCAN optical spectrum in VASP, 4 runs (99 to 102 atoms): 845 to 1,421 s each on 16 vCPUs (AMD EPYC, Intel Xeon).", "r²SCAN response to a field in VASP (again, by damped steps, as the Born charges had missed their sum rule) (102 atoms): 3,225 s on 16 vCPUs (AMD EPYC)."]}